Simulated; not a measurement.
{"formula": "Sc8As3PSe3", "space_group": "R-3m", "property": "orbital make-up of the electronic states", "method": {"name": "r²SCAN, with Löwdin's projections of the states", "program": "our DFT code", "known_error": "In our tests on 61 crystals, our DFT code and VASP agreed within 0.05 eV on a centre and 1 point on a share nine times in ten, but another choice of orbitals often changes a share by 10 to 60% of itself, and typically moves a centre by 0.1 eV, or by 0.3 for an early metal's d and 0.7 for a metal's p."}, "notes": ["Our DFT code projects the states on free atoms' orbitals, made orthogonal by Löwdin's method, and our own script averages over energy, so counts and shares are approximate.", "A shell's centre is the mean energy of the middle 80% of its filled states, over all its element's atoms, and its marks are the means around their 10% and 90% points. Its count includes its share of the bonds, so a formally empty shell has one too.", "Energies are from the Fermi level, and states are counted down to −17 eV. A shell may have gaps between its marks, so its centre is a mean and needn't be a level. Weight in a distant band can pull a mark far out, and the centre too.", "Densities of states are of both spins, and are converged to about 5%, except beside narrow peaks and in dips. Those at the Fermi level are averaged over about 0.1 eV, so beside a steep edge they take in its tail.", "The rest of the states lies in shells that aren't named, such as most elements' outer s, or in no orbital, as between the atoms. Most metals' empty p shells aren't projected on, so their neighbours' counts and shares take in part of that weight.", "The d shell of Sc is wide enough to take in part of the neighbours' states, so its weight in the filled states and at the Fermi level can be too high.", "These states are calculated without spin–orbit coupling, which would split Se 4p."], "structure": {"cell": {"a": 7.662, "c": 18.808}, "sites": [["Sc", "6c", 0, 0, 0.2448], ["Sc", "18h", 0.1582, 0.8418, 0.0821], ["As", "9d", 0.5, 0, 0.5], ["P", "3a", 0, 0, 0], ["Se", "9e", 0.5, 0, 0]], "relaxed_in": "r²SCAN", "starting_structure": "a calculated one from the Alexandria database"}, "values": {"filled_shells": {"Sc 3d": {"electrons_per_atom": 1.9, "centre_eV": -2.83, "lower_mark_eV": null, "upper_mark_eV": -0.3}, "As 4s": {"electrons_per_atom": 1.6, "centre_eV": -11.58, "lower_mark_eV": -12.0, "upper_mark_eV": -10.7}, "As 4p": {"electrons_per_atom": 4.1, "centre_eV": -3.41, "lower_mark_eV": -5.1, "upper_mark_eV": -2.4}, "P 3p": {"electrons_per_atom": 4.1, "centre_eV": -3.54, "lower_mark_eV": -5.3, "upper_mark_eV": -2.6}, "Se 4p": {"electrons_per_atom": 4.8, "centre_eV": -4.89, "lower_mark_eV": -6.0, "upper_mark_eV": -3.3}}, "states_at_the_fermi_level_per_eV_per_atom": 0.48, "mean_states_per_eV_per_atom_in_ranges_from_the_fermi_level": {"−1.5 to 0 eV": 0.27, "−0.3 to 0 eV": 0.41, "0 to 0.3 eV": 0.46, "0 to 1.5 eV": 0.76}, "shares_at_the_fermi_level_percent": {"Sc 3d": 87, "As 4p": 3, "Se 4p": 3, "the rest": 6}, "states_at_the_fermi_level_per_eV_per_atom_of_its_element": {"Sc 3d": 0.79, "As 4s": 0.003, "As 4p": 0.072, "P 3p": 0.028, "Se 4p": 0.068}}, "ground_state": {"method": "r²SCAN", "program": "our DFT code", "energy_above_hull_meV_per_atom": 49, "magnetic_order": "none"}, "notes_on_the_results": {"notes": ["Part of Sc 3d lies far down, among the s bands, which pull its lower mark down to −7.7 eV, so that isn't given as a value.", "Within 1.5 eV of the Fermi level the density of states, per eV and atom and averaged over about 0.1 eV, is highest (1.37) at the upper end of that range. Unaveraged, it is under 0.002, as in a gap or a very light band, from about −1.67 to −1.22 eV."]}, "run_times": {"this_property": ["Our DFT code, r²SCAN single point with density of states (15 atoms, 6×6×6 k-mesh, 11×11×11 k-mesh for the density of states): 18 s on 16 vCPUs (AMD EPYC)."]}}